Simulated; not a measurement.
{"material": "amorphous SiO₂/largely crystalline HfO₂ with an oxide layer of 75% Y and 25% Rb", "family": "dipole layers between amorphous silica and largely crystalline hafnia", "design": {"dopant": "Y", "codopant": "Rb", "share": 25}, "added_cations_1e14_per_cm2": {"Rb": 1.81, "Y": 5.44}, "method": "Learned potentials made this structure. NEP89 quenched the two films, and PET-MAD relaxed them, and then, with every mass set to 25 u, melted the middle of the stack at 5000 K, held it at 3200 K for 4.5 ps, cooled it to 1400 K in 9 ps and then to 100 K, and relaxed it. r²SCAN at 500 eV (PAW, Γ point, dipole correction) then relaxed it for up to 12 steps, towards 0.12 eV/Å. Atoms tagged 0 stayed where the potentials put them, and those tagged 2 moved as one body. The undoped stacks' and crystalline oxides' values were calculated beforehand in the DFT code, with the same PAW files. A threshold shift is the vacuum step of a blank, which is the same stack with a layer of HfO₂, less this stack's.", "check_against_measurements": "This method missed its check: for six elements, differences between mean shifts were 0.32 V off, where 0.25 was allowed and predicting no change gives 0.44. That supports a large change's direction, and not its size. The other quantities are unchecked. No measured shift was compared for Rb. Measured with Y alone, in other stacks: −0.14 V for 0.1 nm of its oxide, and −0.22 V for 0.7 nm (Zheng et al., IEEE Transactions on Electron Devices, 2022).", "limits": "There is no silicon channel, gate metal or fixed charge, and the layer was put at the interface by hand. The potentials have no explicit long-range electrostatics. PET-MAD's energies favour large dipoles more than r²SCAN's do, so it probably exaggerates differences between layers. The slab's free faces can set its gap. The melt's height is fixed by an assumed volume for each oxide, which the added thickness mostly repeats.", "note": "This is one small glass. Its step scatters from glass to glass by 0.6 to 1.2 V, depending on the layer, so only the mean of many is a prediction. A state's shares are as the DFT code divides it among the atoms, and another division would give other shares.", "zero_of_the_shifts": "The blank only adds HfO₂ to HfO₂, which should shift nothing, yet its vacuum step lies 0.26 ± 0.05 V from that of the stack with no layer, for an unknown cause. So the zero of these shifts is unsure by about that much, and those from the blank were mostly more negative than the measured ones.", "threshold_shift_of_all_cells_V": {"mean": -1.014, "standard_error": 0.09, "cells": 125, "mean_from_the_stack_with_no_layer": -0.749}, "r2SCAN": {"vacuum_step_hafnia_less_silica_eV": -0.509, "slab_gap_eV": 4.012, "highest_filled_state_shares": {"O": 0.94, "Si": 0.0, "Hf": 0.01, "Y": 0.04, "Rb": 0.01}, "lowest_empty_state_shares": {"O": 0.61, "Si": 0.17, "Hf": 0.09, "Y": 0.08, "Rb": 0.06}, "threshold_shift_V": -1.099, "largest_force_left_eV_per_angstrom": 0.072, "dopants": {"Rb": {"effective_coordination_number": 5.65, "oxygen_bond_angstrom": 3.008, "share_of_its_oxygens_on_Si": 0.69, "share_of_its_oxygens_on_Hf": 0.31}, "Y": {"effective_coordination_number": 4.97, "oxygen_bond_angstrom": 2.221, "share_of_its_oxygens_on_Si": 0.33, "share_of_its_oxygens_on_Hf": 0.62}}, "Si_O_Si_bridges": 43, "oxygens_on_one_Si": 10, "O_O_bonds": 0}, "structure_from_the_learned_potentials": {"cell_angstrom": [10.5, 10.5, 29.0], "elements": "O O O Si O Si O Si O O O Si Si O Si O Si O O Si O O O Si Si O O O Si Si O Si O Si O Si O Si O Si O O Si O Si O O O O Si O O O O O O O O O O Si O Si O Si O O O O O Si O Hf Hf O Hf O O O O O O Hf O Hf Hf O Hf O Hf O O O O O Hf Hf Hf O O Hf O Hf O O O O Hf Hf O O O Hf O O O Hf O O Hf O O O Hf O O O O O O Hf O Hf O O O Hf O O Hf O O Hf O O O Y O O O O O O Y O Rb Y Y O Y Rb Y", "tags": "111010011010001111101001000000111001010101100100101101010011110010001110222112122122121111221112111212121121212122121122212221212111212212121221111111111111111111", "positions_angstrom": [[2.536, 6.228, 9.961], [1.845, 6.179, 12.547], [5.013, 0.298, 9.794], [3.048, 6.274, 8.368], [5.516, 5.255, 9.315], [3.704, 4.766, 5.903], [3.866, 1.414, 7.413], [5.36, 1.266, 11.053], [0.105, 2.217, 10.881], [5.513, 8.206, 5.288], [7.005, 0.527, 16.536], [8.765, 9.824, 6.221], [5.03, 0.634, 8.23], [2.208, 0.648, 5.464], [2.679, 10.215, 11.432], [6.528, 0.796, 12.026], [5.576, 6.868, 8.89], [9.084, 0.407, 12.148], [8.398, 1.458, 9.772], [8.962, 6.721, 6.412], [3.944, 0.867, 11.828], [8.94, 5.704, 7.692], [10.147, 10.12, 5.376], [5.933, 6.802, 11.657], [7.987, 1.631, 8.207], [7.657, 6.452, 5.441], [0.04, 3.918, 8.849], [5.44, 9.821, 7.338], [5.764, 9.775, 5.732], [8.961, 4.293, 8.488], [2.683, 8.578, 11.602], [7.743, 0.69, 13.095], [1.052, 1.656, 8.496], [3.611, 1.467, 5.813], [2.461, 5.691, 5.3], [6.363, 8.552, 14.195], [8.666, 0.412, 7.41], [2.756, 2.67, 16.716], [1.766, 6.825, 7.547], [1.119, 0.093, 8.889], [6.324, 6.992, 7.485], [7.913, 4.27, 9.754], [2.8, 6.891, 11.461], [6.371, 1.542, 8.28], [6.106, 6.777, 5.88], [1.94, 1.979, 18.005], [8.414, 3.063, 7.558], [5.112, 5.533, 5.477], [2.426, 10.367, 9.819], [1.471, 6.856, 5.938], [6.26, 7.525, 10.212], [10.366, 10.231, 9.901], [4.819, 0.511, 5.136], [1.157, 3.236, 13.701], [8.879, 8.308, 6.817], [4.357, 6.654, 11.846], [3.632, 4.993, 7.523], [3.628, 3.132, 5.49], [6.622, 7.604, 12.855], [6.514, 5.256, 11.691], [9.613, 0.946, 10.71], [7.52, 9.786, 13.941], [1.202, 9.896, 5.883], [1.726, 8.403, 5.403], [6.389, 4.325, 10.346], [1.096, 9.805, 7.487], [4.09, 7.516, 8.566], [7.354, 10.024, 5.404], [5.636, 2.879, 10.715], [2.344, 3.317, 10.22], [0.968, 2.851, 9.61], [10.402, 6.494, 5.67], [4.112, 9.384, 23.43], [9.369, 9.379, 23.442], [5.259, 0.631, 23.864], [3.129, 9.482, 19.625], [1.825, 3.971, 16.337], [0.333, 2.379, 22.045], [9.721, 9.226, 18.029], [5.584, 5.883, 22.045], [5.255, 4.134, 23.859], [6.88, 5.868, 18.2], [4.108, 5.88, 23.429], [8.115, 2.379, 21.859], [8.406, 9.349, 19.79], [1.45, 0.631, 22.327], [3.703, 4.182, 13.646], [0.45, 7.645, 18.638], [4.189, 7.71, 19.967], [2.972, 5.823, 19.698], [0.336, 9.381, 22.047], [8.11, 5.883, 21.858], [1.745, 0.613, 20.147], [1.776, 4.08, 20.152], [1.796, 9.304, 18.078], [1.445, 7.63, 22.323], [5.64, 4.215, 18.571], [0.042, 4.474, 17.681], [6.917, 7.62, 20.216], [2.819, 0.636, 23.802], [5.632, 7.548, 18.603], [0.012, 7.625, 23.857], [2.154, 5.024, 14.364], [5.254, 7.631, 23.86], [4.269, 4.04, 19.989], [6.955, 0.481, 20.028], [8.073, 0.631, 23.82], [8.334, 5.937, 19.662], [4.109, 2.38, 23.432], [9.576, 0.512, 19.776], [2.858, 5.877, 21.84], [9.891, 2.408, 18.011], [1.446, 4.129, 22.325], [2.864, 9.392, 21.842], [9.953, 0.632, 16.186], [5.59, 9.384, 22.05], [2.976, 2.416, 19.752], [6.957, 4.242, 20.202], [2.815, 4.132, 23.798], [9.367, 2.377, 23.442], [0.33, 5.878, 22.042], [9.321, 4.245, 16.202], [8.07, 7.632, 23.815], [6.7, 4.132, 22.341], [0.012, 4.128, 23.859], [4.574, 9.253, 17.898], [2.862, 2.379, 21.841], [9.52, 7.649, 20.107], [2.816, 7.633, 23.792], [6.812, 2.557, 18.084], [0.34, 0.577, 18.214], [7.058, 7.813, 15.45], [9.364, 5.877, 23.441], [4.408, 5.91, 18.194], [8.069, 4.13, 23.815], [8.119, 9.389, 21.859], [5.955, 0.425, 18.242], [0.016, 0.628, 23.862], [1.732, 7.668, 20.214], [6.704, 0.632, 22.344], [4.856, 8.973, 14.422], [5.589, 2.381, 22.051], [6.699, 7.632, 22.342], [1.568, 5.979, 18.246], [9.556, 4.387, 19.544], [1.631, 0.464, 12.387], [8.412, 2.294, 16.209], [4.156, 3.038, 17.491], [2.775, 1.535, 15.585], [1.362, 9.429, 14.844], [7.105, 9.109, 18.203], [9.573, 6.336, 17.922], [7.997, 1.914, 14.062], [3.079, 8.681, 15.723], [2.689, 6.637, 15.366], [6.21, 5.062, 14.655], [8.334, 9.377, 16.29], [2.631, 2.794, 12.284], [4.256, 0.784, 19.452], [0.966, 0.978, 14.505], [10.399, 8.27, 12.749], [8.44, 2.486, 19.706]]}, "structure_after_r2SCAN": {"cell_angstrom": [10.5, 10.5, 29.0], "elements": "O O O Si O Si O Si O O O Si Si O Si O Si O O Si O O O Si Si O O O Si Si O Si O Si O Si O Si O Si O O Si O Si O O O O Si O O O O O O O O O O Si O Si O Si O O O O O Si O Hf Hf O Hf O O O O O O Hf O Hf Hf O Hf O Hf O O O O O Hf Hf Hf O O Hf O Hf O O O O Hf Hf O O O Hf O O O Hf O O Hf O O O Hf O O O O O O Hf O Hf O O O Hf O O Hf O O Hf O O O Y O O O O O O Y O Rb Y Y O Y Rb Y", "tags": "111010011010001111101001000000111001010101100100101101010011110010001110222112122122121111221112111212121121212122121122212221212111212212121221111111111111111111", "positions_angstrom": [[2.507, 6.221, 9.931], [1.781, 6.226, 12.475], [5.016, 0.258, 9.774], [3.048, 6.274, 8.368], [5.509, 5.241, 9.297], [3.704, 4.766, 5.903], [3.866, 1.414, 7.413], [5.344, 1.248, 11.013], [0.014, 2.22, 10.874], [5.513, 8.206, 5.288], [6.836, 0.568, 16.291], [8.765, 9.824, 6.221], [5.03, 0.634, 8.23], [2.208, 0.648, 5.464], [2.674, 10.226, 11.389], [6.532, 0.75, 11.927], [5.574, 6.855, 8.886], [9.084, 0.305, 12.099], [8.37, 1.415, 9.766], [8.962, 6.721, 6.412], [3.95, 0.849, 11.801], [8.94, 5.704, 7.692], [10.147, 10.12, 5.376], [5.888, 6.768, 11.636], [7.987, 1.631, 8.207], [7.657, 6.452, 5.441], [0.04, 3.918, 8.849], [5.44, 9.821, 7.338], [5.764, 9.775, 5.732], [8.961, 4.293, 8.488], [2.663, 8.59, 11.563], [7.723, 0.628, 12.997], [1.065, 1.674, 8.537], [3.611, 1.467, 5.813], [2.461, 5.691, 5.3], [6.143, 8.602, 14.101], [8.666, 0.412, 7.41], [2.638, 2.654, 16.42], [1.766, 6.825, 7.547], [1.14, 0.105, 8.881], [6.324, 6.992, 7.485], [7.904, 4.26, 9.75], [2.764, 6.913, 11.415], [6.371, 1.542, 8.28], [6.106, 6.777, 5.88], [1.862, 1.87, 17.666], [8.414, 3.063, 7.558], [5.112, 5.533, 5.477], [2.462, 10.342, 9.767], [1.471, 6.856, 5.938], [6.271, 7.5, 10.207], [10.382, 10.217, 9.87], [4.819, 0.511, 5.136], [1.107, 3.373, 13.521], [8.879, 8.308, 6.817], [4.313, 6.634, 11.779], [3.632, 4.993, 7.523], [3.628, 3.132, 5.49], [6.529, 7.554, 12.867], [6.484, 5.232, 11.68], [9.603, 0.909, 10.676], [7.405, 9.745, 13.836], [1.202, 9.896, 5.883], [1.726, 8.403, 5.403], [6.376, 4.307, 10.33], [1.096, 9.805, 7.487], [4.09, 7.516, 8.566], [7.354, 10.024, 5.404], [5.608, 2.868, 10.702], [2.317, 3.296, 10.317], [0.947, 2.861, 9.67], [10.402, 6.494, 5.67], [3.948, 9.403, 23.144], [9.205, 9.398, 23.156], [5.095, 0.65, 23.578], [2.981, 9.498, 19.345], [1.699, 3.985, 16.173], [0.169, 2.398, 21.76], [9.576, 9.259, 17.798], [5.42, 5.902, 21.759], [5.091, 4.153, 23.574], [6.723, 5.881, 17.884], [3.944, 5.899, 23.144], [7.951, 2.398, 21.573], [8.256, 9.384, 19.541], [1.286, 0.65, 22.042], [3.675, 4.308, 13.711], [0.295, 7.669, 18.373], [4.041, 7.732, 19.642], [2.825, 5.837, 19.413], [0.172, 9.4, 21.761], [7.946, 5.902, 21.573], [1.569, 0.632, 19.853], [1.602, 4.071, 19.829], [1.651, 9.316, 17.785], [1.281, 7.649, 22.038], [5.49, 4.235, 18.311], [-0.101, 4.514, 17.459], [6.746, 7.628, 19.909], [2.655, 0.655, 23.517], [5.482, 7.582, 18.271], [-0.152, 7.644, 23.572], [2.05, 5.114, 14.286], [5.091, 7.65, 23.575], [4.101, 4.045, 19.705], [6.803, 0.532, 19.78], [7.909, 0.65, 23.535], [8.16, 5.984, 19.378], [3.946, 2.399, 23.146], [9.412, 0.546, 19.526], [2.694, 5.896, 21.555], [9.812, 2.458, 17.794], [1.282, 4.148, 22.039], [2.7, 9.411, 21.556], [9.771, 0.668, 15.994], [5.426, 9.403, 21.765], [2.812, 2.425, 19.465], [6.792, 4.281, 19.92], [2.651, 4.151, 23.512], [9.203, 2.396, 23.156], [0.166, 5.897, 21.756], [9.192, 4.272, 15.955], [7.906, 7.651, 23.53], [6.536, 4.151, 22.055], [-0.152, 4.147, 23.574], [4.412, 9.319, 17.622], [2.698, 2.398, 21.556], [9.367, 7.67, 19.843], [2.652, 7.652, 23.507], [6.688, 2.593, 17.833], [0.196, 0.592, 17.982], [6.682, 7.912, 15.456], [9.2, 5.896, 23.155], [4.252, 5.914, 17.915], [7.905, 4.149, 23.529], [7.955, 9.408, 21.574], [5.793, 0.476, 18.009], [-0.148, 0.647, 23.576], [1.585, 7.702, 19.928], [6.54, 0.651, 22.059], [4.647, 9.095, 14.142], [5.425, 2.4, 21.766], [6.536, 7.651, 22.056], [1.401, 5.992, 18.006], [9.389, 4.443, 19.286], [1.604, 0.52, 12.266], [8.269, 2.328, 16.043], [4.04, 2.999, 17.207], [2.636, 1.628, 15.18], [1.104, 9.531, 14.632], [6.945, 9.18, 17.976], [9.406, 6.385, 17.637], [8.034, 1.885, 13.893], [2.848, 8.829, 15.51], [2.404, 6.796, 15.271], [6.353, 5.171, 14.713], [8.174, 9.418, 16.103], [2.744, 2.81, 12.386], [4.108, 0.801, 19.237], [0.688, 1.049, 14.254], [10.273, 8.161, 12.569], [8.306, 2.526, 19.458]]}, "run_times": ["melt and quench of 2 cells with the learned potential PET-MAD, 64 runs (162 atoms): 2,376 to 4,956 s each on 4 vCPUs (AMD EPYC, Intel Xeon).", "r²SCAN relaxation, 126 runs (162 atoms): 130 to 880 s each on 16 vCPUs (AMD EPYC, Intel Xeon).", "HSE06 single point, 4 runs (162 atoms): 788 to 1,684 s each on 16 vCPUs (Intel Xeon)."]}